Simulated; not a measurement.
{"formula": "CsRbV2Br8", "space_group": "R-3", "property": "refractive index and optical absorption", "method": {"name": "r²SCAN+U+rVV10 by independent particles, moved to HSE06's gap, without excitons, local fields, phonons or spin–orbit coupling", "program": "dft", "known_error": "We have no test on magnets, and in our tests on 54 other crystals with direct gaps over 1.2 eV, it missed the refractive index measured below the gap by 3% on average."}, "notes": ["In a magnet one shift for all transitions is crude, and those within an ion's own shell, which colour many such crystals, are missing.", "The onsets share the error of HSE06's gap. In our tests on 44 magnetic insulators of 3d metals, HSE06 missed the measured gap, mostly an edge of absorption, by 0.7 eV on average, and was usually too wide.", "Coordinates of k are in the reciprocal axes of the conventional cell.", "The remaining notes are on the crystal's structure and ground state.", "In our tests on five chlorides and bromides, the gap in r²SCAN with a U was up to 1.5 eV too narrow.", "r²SCAN+U+rVV10 can choose the wrong magnetic order, or give one to a crystal that really has none."], "caution": "The crystal's structure or ground state is in some doubt; see the notes after the results.", "structure": {"cell": {"a": 7.203, "c": 29.37}, "sites": [["Cs", "3a", 0, 0, 0], ["Rb", "3b", 0, 0, 0.5], ["V", "6c", 0, 0, 0.258], ["Br", "6c", 0, 0, 0.339], ["Br", "18f", -0.0067, 0.3968, 0.4363]], "relaxed_in": "r²SCAN+U+rVV10 (U = 1 eV on V)", "starting_structure": "a calculated one from the Alexandria database"}, "values": {"refractive_index_at_long_wavelengths": 1.77, "electronic_permittivity": 3.13, "refractive_index_at_589_nm": 1.82, "birefringence_at_long_wavelengths": 0.0, "birefringence_at_589_nm": 0.002, "abbe_number": 17, "onset_of_direct_absorption_at_1_per_μm_eV": 3.27, "onset_above_band_gap_eV": 0.05, "onset_of_direct_absorption_at_10_per_μm_eV": 3.37, "direct_absorption_at_589_nm_per_μm": 0, "efficiency_of_an_ideal_solar_cell_0.5_μm_thick_by_direct_absorption_percent": 2.1}, "ground_state": {"method": "r²SCAN+U+rVV10", "program": "dft", "energy_above_hull_meV_per_atom": 88, "magnetic_order": "ferromagnetic", "kind_of_order_is_decided_in_this_method": false}, "notes_on_the_results": {"notes": ["Every transition is moved up by 1.16 eV, which makes the least direct gap 3.24 eV, as in HSE06. The band gap in HSE06 is 3.22 eV, and without phonons nothing is absorbed between the two.", "The transition across r²SCAN+U+rVV10's least direct gap, at the zone-boundary point k = (0, 0.5, 1), is forbidden or nearly so: its Kane energy 2|p|²/m is under 0.01 eV. The first transition at that point whose mean Kane energy is 1 eV or more lies 2.33 eV higher.", "The polarisations' onsets lie close together: their spread, from where one reaches 1 per μm to where all do, is 0.01 eV.", "Up to 10 eV, the mean ε₂, smoothed by 0.1 eV, has 6 peaks, of which the lowest in energy and the most prominent are 1.1 at 3.5 eV, 1.9 at 4.8 eV, 3.4 at 6.3 eV and 3.1 at 7.0 eV.", "The remaining notes are on the crystal's structure and ground state.", "The magnetic order is undecided, since the lowest states are too close to rank with confidence.", "The gap depends on the order: in r²SCAN+U+rVV10 and on the same k-points, another state, with opposed spins and no net moment, has a gap that is 0.14 eV wider."]}, "run_times": {"this_property": ["HSE06 single point with band energies (12 atoms, 25 k-points, bands at 4 k-points, spin-polarised): 70 s on 16 vCPUs (Intel Xeon).", "r²SCAN+U+rVV10 single point with independent-particle optics (12 atoms, 81 k-points, 137 bands, k·p interpolation between the k-points, spin-polarised): 1.9 min on 16 vCPUs (Intel Xeon).", "r²SCAN+U+rVV10 single point with independent-particle optics (12 atoms, 81 k-points, 1 k-point for the optics, 36 empty bands, spin-polarised): 52 s on 16 vCPUs (Intel Xeon).", "Together these used 63 vCPU-minutes."]}}